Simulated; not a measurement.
{"formula": "Cs2US3", "space_group": "C2/m", "property": "magnetic ground state among collinear orders", "method": {"name": "r²SCAN+rVV10", "program": "dft", "known_error": "On compounds of Ce, Yb and the actinides in our tests, it told rightly whether a magnet has a net moment or is an antiferromagnet in 29 of 41, and gave moments to 30 of 43 that have no magnetic order. Its competing phases and elements may have used any of our builds. Put on one zero, their energies agreed within 0.13 meV per atom in nine of ten, but about one magnetic run in fifty ended in another state."}, "notes": ["The moments are spins alone, and a site's is that within a sphere whose radius is about 0.4 of its atom's shortest bond.", "A label such as S2 counts that element's sites, in the structure's order.", "The values with spin–orbit coupling rest on a further run, with no atom moved and the spins started along c. All the others leave it out. A small change in an actinide's spin doesn't show that the coupling matters little.", "A partly filled 5f shell has several states in r²SCAN, and a calculation can end in one that is up to 0.1 eV per atom above the lowest, with another gap and another ranking of the magnetic orders.", "The moments on uranium are the spins alone, without the orbital moment, which opposes the spin and is usually as large or larger. The real moments on uranium, and their order, may be quite different, or they may vanish.", "The fillings of the 5f orbitals in these states weren't compared, so some of the difference between them may not be a coupling of the spins.", "r²SCAN puts the filled 5f levels of uranium too high and the empty ones too low, so the real gap may be much wider than r²SCAN's.", "With spin–orbit coupling a gap in r²SCAN+rVV10 is usually too narrow, so it needn't be nearer the real one than the gap without."], "caution": "Some of these results are doubtful; see the notes after them.", "structure": {"cell": {"a": 7.529, "b": 12.899, "c": 8.424, "beta": 107.53}, "sites": [["Cs", "2a", 0, 0, 0], ["Cs", "2d", 0, 0.5, 0.5], ["Cs", "4g", 0, 0.3523, 0], ["U", "4h", 0, 0.1685, 0.5], ["S", "4i", 0.1668, 0, 0.6846], ["S", "8j", 0.2382, 0.2002, 0.3056]], "relaxed_in": "r²SCAN+rVV10", "starting_structure": "a guess, made by putting other elements into another crystal's structure, and relaxing or resizing it with learned potentials"}, "values": {"magnetic_order": "antiferromagnetic", "kind_of_order_is_decided_in_this_method": true, "net_moment_μB_per_formula_unit": 0.0, "site_moments_μB": {"U": [1.92, -1.92], "S2": [0.03, -0.03]}, "with_spin_orbit": {"sizes_of_spin_moments_μB": {"U": 1.78}}, "without_it_on_the_same_k_points": {"sizes_of_spin_moments_μB": {"U": 1.92}}, "list_of_orders": [{"order": "spins opposed in half of the U–U pairs at 4.27 Å, all at 4.30 Å and all at 8.49 Å", "energy_meV_per_magnetic_atom": -58}, {"order": "spins opposed in half of the U–U pairs at 4.27 Å, all at 4.30 Å and half at 8.49 Å", "energy_meV_per_magnetic_atom": -58}, {"order": "spins opposed in half of the U–U pairs at 4.27 Å, all at 4.30 Å and none at 8.49 Å", "energy_meV_per_magnetic_atom": -58}, {"order": "spins opposed in all of the U–U pairs at 4.27 Å, all at 4.30 Å and all at 8.49 Å", "energy_meV_per_magnetic_atom": -57}, {"order": "the ground state's order (spins opposed in none of the U–U pairs at 4.27 Å, all at 4.30 Å and none at 8.49 Å)", "energy_meV_per_magnetic_atom": -55}, {"order": "parallel spins", "energy_meV_per_magnetic_atom": 0}]}, "ground_state": {"method": "r²SCAN+rVV10", "program": "dft", "energy_above_hull_meV_per_atom": 0}, "notes_on_the_results": {"notes": ["By their coarse meshes of k-points, the list's energies can be several meV off.", "Spins are parallel out to 4.31 Å, and opposed in all of the U–U pairs at 4.35 Å. The spins form (010) layers 2.1 to 4.3 Å apart, two up and two down.", "This is the lowest state found from 13 collinear starts. The list's distances and energies, per U, are from rougher runs with fewer k-points, on the structure relaxed from parallel spins. With the two compared states relaxed and with the full k-points, this state lies 75 meV per U below parallel spins. The order that is lowest in the list has no final run to set against this one, so the pattern of the opposed spins is in doubt. The list leaves out further states, from −57 up. In the list, the state at 0 is a metal."]}}